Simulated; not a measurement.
{"formula": "La6MnSn2S14", "space_group": "P3", "property": "magnetic ordering temperature, exchange couplings and magnons", "method": {"name": "r²SCAN fit to collinear orders' energies, with a classical Monte Carlo", "program": "The DFT code and UppASD 6.0.2", "known_error": "On insulators in our tests, it came within a quarter of the measured ordering temperature for 8 of 17, and was mostly too high."}, "notes": ["These values belong to the calculated collinear order, which may well not be the real one, and another order would have others.", "The couplings are from the energies of collinear orders, with the relaxed crystal held. 6 runs were made, in cells of up to 46 atoms. The k-meshes have 12 points.", "The Curie–Weiss temperature is much rougher than an ordering temperature, and can have the wrong sign where couplings compete.", "With the same couplings, quantum spins S would have mean-field and Curie–Weiss temperatures (S + 1)/S times as large as these classical ones.", "For Cr, Mn, Fe and Ni, r²SCAN's couplings are about 1.2 to 2.2 times too strong (judging by Alaei et al., arXiv:2504.15764). Classical spins order too low, which partly hides that in the temperature.", "The values leave out spin–orbit coupling.", "The remaining notes are on the crystal's structure and ground state.", "r²SCAN can choose the wrong magnetic order, or give one to a crystal that really has none."], "caution": "Some of these results are doubtful; see the notes after them.", "values": {"curie_temperature_K": null}, "structure": {"cell": {"a": 10.364, "c": 6.05}, "sites": [["La", "3d", 0.1338, 0.3559, 0], ["La", "3d", 0.3573, 0.2248, 0.4958], ["Mn", "1a", 0, 0, 0.7218], ["Sn", "1b", "1/3", "2/3", 0.578], ["Sn", "1c", "2/3", "1/3", 0.0703], ["S", "1b", "1/3", "2/3", 0.189], ["S", "1c", "2/3", "1/3", 0.6821], ["S", "3d", 0.0921, 0.2451, 0.4837], ["S", "3d", 0.092, 0.5755, 0.7423], ["S", "3d", 0.2443, 0.15, 0.9537], ["S", "3d", 0.5145, 0.0924, 0.236]], "relaxed_in": "r²SCAN", "starting_structure": "a guess, made by putting other elements into another crystal's structure, and relaxing or resizing it with learned potentials"}, "ground_state": {"method": "r²SCAN", "program": "dft", "energy_above_hull_meV_per_atom": 0, "magnetic_order": "ferromagnetic", "kind_of_order_is_decided_in_this_method": false}, "notes_on_the_results": {"notes": ["The fit is too poor for any of the figures below to be given as a value. Such a misfit comes from couplings of more than two spins, from orbitals that are filled differently in different orders, or from longer couplings than could be fitted.", "They are fitted to E = −Σ J e·e over pairs of unit vectors, so a positive J favours parallel spins. There are 2 couplings, out to 10.4 Å, which take in those of longer bonds. Of the couplings, 1 is too small to tell from none, and taken as none. The fit misses the energies by 0.09 meV per spin, where those energies span 0.94 meV per spin. The spins are Mn 5.0 μB, by the orders' net moments.", "The chief couplings in meV, each with the first atom's number of such neighbours: Mn–Mn −0.42 (2 at 6.05 Å).", "All of one atom's couplings add up to: Mn −0.85 meV.", "Cooled in UppASD, the model ends in a spiral or canted state, 0.85 meV per spin below this order. In that state the Mn–Mn pairs at 6.05 Å that are parallel in this order have a mean cosine of −1.00.", "In a classical Monte Carlo (UppASD) it is disordered even at a twenty-fifth of the 3.3 K of mean field, so no ordering temperature or magnons are given. Its couplings of over a twentieth of the strongest join the spins only into chains. The Curie–Weiss temperature is −3.3 K.", "The remaining notes are on the crystal's structure and ground state.", "The magnetic order is undecided, since the lowest states are too close to rank with confidence.", "The gap depends on the order: in r²SCAN and on the same k-points, another state, with opposed spins and no net moment, has a gap that is 0.14 eV wider.", "Without a U, the gap in r²SCAN of a compound with moments on an open d shell can be several times too narrow."]}, "run_times": {"this_property": ["r²SCAN single point, 6 runs (46 atoms, 12 k-points, spin-polarised): 22 to 36 s each on 16 vCPUs (AMD EPYC), summing to 2.9 min.", "UppASD, classical Heisenberg Monte Carlo temperature scan with the model's ground state (1 spin and 1 coupling per cell, supercells of some thousands of spins): 13 s on 16 vCPUs (Intel Xeon).", "Together these used 50 vCPU-minutes."]}}